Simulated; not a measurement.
{"formula": "BaCo2Ga3", "space_group": "Cmcm", "property": "plasma frequency and Fermi velocity", "method": {"name": "r²SCAN", "program": "The DFT code and BoltzTraP2 26.3.1", "known_error": "In our tests on 28 metals, its plasma frequencies missed the measured ones by 13% in the median and were mostly too high, most of all in the magnets Fe and FeSn, at 1.7 and 2.6 times the measured."}, "notes": ["BoltzTraP2 interpolated the bands from 585 irreducible k-points. The sums over the Fermi surface are at 300 K, without spin–orbit coupling. The plasma frequency is Drude's, unscreened. All electrons are taken to have one mean free path λ, which isn't calculated. Correlations that make electrons heavier are left out.", "These are the figures of the magnetic order that is given, and can change much with that order.", "The remaining notes are on the crystal's structure and ground state.", "r²SCAN puts the magnetic metals Cr, Fe and Co too low in energy beside many of their compounds, so one that has been made can seem unstable, most of all where that element is among its competing phases.", "r²SCAN can give a metal moments that are too large, or that the real one lacks, and can choose the wrong order."], "values": {"plasma_frequency_eV": 1.76, "rms_fermi_velocity_1e5_m_per_s": 2.04, "resistivity_times_mean_free_path_1e-16_ohm_m2": 35.8, "lowest_plasma_frequency_eV": 1.31, "highest_plasma_frequency_eV": 2.09, "resistivity_times_mean_free_path_along_best_axis_1e-16_ohm_m2": 26.4, "resistivity_times_mean_free_path_along_worst_axis_1e-16_ohm_m2": 57.5}, "structure": {"cell": {"a": 10.636, "b": 8.096, "c": 5.006}, "sites": [["Ba", "4c", 0, 0.1499, 0.25], ["Co", "8e", 0.2995, 0, 0], ["Ga", "4c", 0, 0.567, 0.25], ["Ga", "8g", 0.2011, 0.7713, 0.25]], "relaxed_in": "r²SCAN", "starting_structure": "a calculated one from the Alexandria database"}, "ground_state": {"method": "r²SCAN", "program": "dft", "energy_above_hull_meV_per_atom": 46, "magnetic_order": "antiferromagnetic"}, "notes_on_the_results": {"notes": ["The plasma frequency is 2.09 eV along b, 1.78 along c and 1.31 along a, with a root mean square of 1.76. On their own k-mesh, these sums have 0.51 states per eV and atom at the Fermi level.", "The resistivity times λ is 26.4 × 10⁻¹⁶ Ω m² along b, 35.0 along c and 57.5 along a, with a harmonic mean of 35.8."]}, "run_times": {"this_property": ["r²SCAN single point with band energies, 8 runs (24 atoms, 216 k-points, spin-polarised): from 46 s (bands at 40 k-points) to 3.5 min (bands at 320 k-points) on 16 vCPUs (AMD EPYC), summing to 17 min.", "BoltzTraP2, band interpolation and Boltzmann transport, 4 runs (24 atoms, 16 bands): from 4 s (40 irreducible k-points) to 5 s (585 irreducible k-points) on 4 vCPUs (AMD EPYC), summing to 17 s.", "Together these used 4.7 vCPU-hours."]}}